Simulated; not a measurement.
{"formula": "La3Cr2N6", "space_group": "I4/mmm", "property": "Bader charges", "method": {"name": "r²SCAN, with Bader's analysis of the density", "program": "our DFT code", "known_error": "In our tests on over 100 crystals, our DFT code's and VASP's mean charges of an element differed by 0.01 e in the median, and by about 0.3 e at most, in perchlorates, where our DFT code's match a calculation with all the electrons."}, "notes": ["Sites are numbered by element in the order of the structure's list, and are given only where an element's atoms differ by 0.05 e or more.", "A Bader charge is not an oxidation state: in a salt it's usually smaller, and in an alloy it also counts how the atoms share the space.", "Our own script averages the atoms' charges, and gives any maximum of the density on a bond between two like atoms of a non-metal or metalloid to those atoms.", "Electrons between the atoms, as in an electride, count as an atom's unless the density has a maximum there.", "The remaining notes are on the crystal's structure and ground state.", "r²SCAN can give a metal moments that are too large, or that the real one lacks, and can choose the wrong order."], "structure": {"cell": {"a": 3.846, "c": 20.057}, "sites": [["La", "2a", 0, 0, 0], ["La", "4e", 0, 0, 0.1802], ["Cr", "4e", 0, 0, 0.3982], ["N", "4e", 0, 0, 0.3066], ["N", "8g", 0, 0.5, 0.0865]], "relaxed_in": "r²SCAN", "starting_structure": "a calculated one from the Materials Project"}, "values": {"mean_charges_e": {"La": 1.89, "Cr": 1.64, "N": -1.49}, "charges_of_unlike_sites_e": {"N1": -1.53, "N2": -1.47}, "mean_basin_volumes_Å3": {"La": 18.1, "Cr": 8.4, "N": 12.9}}, "ground_state": {"method": "r²SCAN", "program": "our DFT code", "energy_above_hull_meV_per_atom": 111, "magnetic_order": "antiferromagnetic"}, "run_times": {"this_property": ["Our DFT code, r²SCAN single point with Bader charges (11 atoms, 675 k-points, spin-polarised): 19 s on 16 vCPUs (AMD EPYC)."]}}